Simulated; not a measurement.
{"formula": "BaCaCu2", "space_group": "Amm2", "property": "Bader charges", "method": {"name": "r²SCAN, with Bader's analysis of the density", "program": "our DFT code", "known_error": "In our tests on over 100 crystals, our DFT code's and VASP's mean charges of an element differed by 0.01 e in the median, and by about 0.3 e at most, in perchlorates, where our DFT code's match a calculation with all the electrons."}, "notes": ["A Bader charge is not an oxidation state: in a salt it's usually smaller, and in an alloy it also counts how the atoms share the space.", "Our own script averages the atoms' charges, and gives any maximum of the density on a bond between two like atoms of a non-metal or metalloid to those atoms.", "Electrons between the atoms, as in an electride, count as an atom's unless the density has a maximum there."], "values": {"mean_charges_e": {"Ba": 1.04, "Ca": 1.24, "Cu": -1.14}, "mean_basin_volumes_Å3": {"Ba": 32.5, "Ca": 19.0, "Cu": 31.3}}, "structure": {"cell": {"a": 4.326, "b": 4.34, "c": 12.164}, "sites": [["Ba", "2a", 0, 0, 0], ["Ca", "2b", 0.5, 0, 0.2724], ["Cu", "2a", 0, 0, 0.7074], ["Cu", "2b", 0.5, 0, 0.6106]], "relaxed_in": "r²SCAN", "starting_structure": "a calculated one from the Alexandria database"}, "ground_state": {"method": "r²SCAN", "program": "our DFT code", "energy_above_hull_meV_per_atom": 65, "magnetic_order": "none"}, "run_times": {"this_property": ["Our DFT code, r²SCAN single point with Bader charges (4 atoms, 1,920 k-points): 59 s on 4 vCPUs (AMD EPYC)."]}}